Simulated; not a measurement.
{"formula": "Li2CuCo(PO4)2", "space_group": "P2_1/m", "property": "orbital make-up of the electronic states", "method": {"name": "r²SCAN+U (U = 2.3 eV on Co), with Löwdin's projections of the states", "program": "our DFT code", "known_error": "In our tests on eleven compounds of Cr to Ni, VASP's U, which acts on other orbitals than our DFT code's, gave the d states 1 to 9 points more of the valence edge, in one made the lowest empty state another band's, and moved the d states' centre up by up to 0.4 eV and the anion's p down by up to 0.6 in the five where those were compared, while another choice of orbitals often changes a share by 10 to 60% of itself."}, "notes": ["Our DFT code projects the states on free atoms' orbitals, made orthogonal by Löwdin's method, and our own script averages over energy, so counts and shares are approximate.", "A shell's centre is the mean energy of the middle 80% of its filled states, over all its element's atoms, and its marks are the means around their 10% and 90% points. Its count includes its share of the bonds, so a formally empty shell has one too.", "What a shell has below the lowest energy that is counted, as in the 2s bands of N, O and F, is left out, so its count can be short.", "Energies are from the valence-band top, and states are counted down to −12 eV. A shell may have gaps between its marks, so its centre is a mean and needn't be a level. Weight in a distant band can pull a mark far out, and the centre too.", "The U lowers the filled states of the shell that it acts on and raises the empty ones, so these figures depend on its size.", "The shares of the highest filled and the lowest empty state are means over any states that are degenerate with them. Those within 0.3 eV can differ, since a flatter band nearby can outweigh that state.", "The rest of the states lies in shells that aren't named, such as most elements' outer s, or in no orbital, as between the atoms. Most metals' empty p shells aren't projected on, so their neighbours' counts and shares take in part of that weight.", "The remaining notes are on the crystal's structure and ground state.", "r²SCAN binds monovalent Cu in oxides too weakly against divalent Cu and the metal, by about 0.1 eV for each Cu atom in our test against measurement. So it makes Cu₂O unstable against CuO and Cu, though the real one is stable.", "r²SCAN+U can choose the wrong magnetic order, or give one to a crystal that really has none."], "caution": "The crystal's structure or ground state is in some doubt; see the notes after the results.", "structure": {"cell": {"a": 4.702, "b": 6.021, "c": 9.965, "beta": 92}, "sites": [["Li", "2a", 0, 0, 0], ["Li", "2d", 0.5, 0, 0.5], ["Cu", "2e", 0.0555, 0.25, 0.715], ["Co", "2e", 0.4772, 0.25, 0.2172], ["P", "2e", 0.5906, 0.25, 0.8997], ["P", "2e", 0.9253, 0.25, 0.4089], ["O", "2e", 0.2481, 0.25, 0.4063], ["O", "2e", 0.2623, 0.25, 0.8916], ["O", "2e", 0.7089, 0.25, 0.0462], ["O", "2e", 0.8134, 0.25, 0.5539], ["O", "4f", 0.2208, 0.5488, 0.6626], ["O", "4f", 0.2796, 0.5432, 0.1672]], "relaxed_in": "r²SCAN+U (U = 2.3 eV on Co)", "starting_structure": "a calculated one from the Materials Project"}, "values": {"filled_shells": {"Cu 3d": {"electrons_per_atom": 9.2, "centre_eV": -2.3, "lower_mark_eV": -4.9, "upper_mark_eV": -0.8}, "Co 3d": {"electrons_per_atom": 7.2, "centre_eV": -2.79, "lower_mark_eV": -5.6, "upper_mark_eV": -0.6}, "P 3p": {"electrons_per_atom": 1.1, "centre_eV": -6.4, "lower_mark_eV": -7.4, "upper_mark_eV": -3.7}, "O 2p": {"electrons_per_atom": 5.1, "centre_eV": -4.18, "lower_mark_eV": -7.4, "upper_mark_eV": -1.6}}, "shares_within_0.3_eV_of_the_valence_band_top_percent": {"Cu 3d": 39, "O 2p": 38, "Co 3d": 21, "the rest": 2}, "shares_within_0.3_eV_of_the_conduction_band_bottom_percent": {"Cu 3d": 68, "O 2p": 25, "P 3p": 1, "the rest": 5}, "shares_of_the_highest_filled_state_percent": {"O 2p": 45, "Cu 3d": 45, "Co 3d": 9, "the rest": 1}, "shares_of_the_lowest_empty_state_percent": {"Cu 3d": 70, "O 2p": 22, "P 3p": 2, "the rest": 6}}, "ground_state": {"method": "r²SCAN+U", "program": "our DFT code", "energy_above_hull_meV_per_atom": 11, "magnetic_order": "antiferromagnetic"}, "notes_on_the_results": {"notes": ["The remaining notes are on the crystal's structure and ground state.", "The electrons with a U may settle in several states, and this is the lowest that a search found in this cell.", "The crystal has moments on Cu, which has no U, and in our tests on such compounds the gap in r²SCAN+U was typically a third of HSE06's."]}, "run_times": {"this_property": ["Our DFT code, r²SCAN+U single point with density of states (28 atoms, 90 k-points, 648-point k-mesh for the density of states, spin-polarised): 4.3 min on 16 vCPUs (Intel Xeon)."]}}